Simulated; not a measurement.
{"formula": "PbCu2O2", "space_group": "C2/c", "property": "relaxed structure and ground state", "method": {"name": "LDA", "program": "dft", "in_general": "The crystal is relaxed with density functional theory in a plane-wave PAW code, using LDA, the local density approximation, with spin. DFT starts from a learned potential's guess (PET-MAD or PET-OMat) where that lies near the starting structure, and from the starting structure too where the guess goes far. A few collinear magnetic orders are tried wherever a moment survives, and the relaxation keeps the starting symmetry unless such an order lowers it. All this is at 0 K, for perfectly ordered crystals, without zero-point energy, spin–orbit coupling, a Hubbard U or long-range dispersion forces.", "caveats": ["Spin–orbit coupling, which is left out, may narrow or close this gap. In our tests on 186 insulators with lead, pooled over methods from PBE and r²SCAN to hybrids and G₀W₀, it took 0.3 eV off the gap in the median, and up to 1.4.", "Its PAW files were made for PBE, and in tests two programs' LDA formation energies typically differed by 0.01 eV per atom, and by 0.02 in oxides."]}, "values": {"volume_Å3_per_atom": 13.95, "density_g_per_cm3": 8.72, "formation_energy_eV_per_atom": -0.832, "band_gap_eV": 0.44, "least_direct_gap_eV": 0.76, "magnetic_order": "none"}, "structure": {"cell": {"a": 7.955, "b": 8.052, "c": 5.99, "beta": 133.35}, "sites": [["Pb", "4e", 0, 0.3871, 0.25], ["Cu", "4a", 0, 0, 0], ["Cu", "4c", 0.25, 0.25, 0], ["O", "8f", 0.175, 0.1827, 0.2113]], "relaxed_in": "LDA", "starting_structure": "a measured one from the Crystallography Open Database", "before_relaxation": {"space_group": "C2/c", "cell": {"a": 8.222, "b": 8.289, "c": 6.015, "beta": 132.62}, "sites": [["Pb", "4e", 0, 0.3725, 0.25], ["Cu", "4a", 0, 0, 0], ["Cu", "4c", 0.25, 0.25, 0], ["O", "8f", 0.1708, 0.1833, 0.2101]]}}, "measured": ["Measured at an unlisted temperature: a = 8.222 Å, b = 8.289 Å, c = 6.015 Å and β = 132.62° (Szillat and Teske, Zeitschrift für anorganische und allgemeine Chemie 620, 1307, 1994; COD 1535315). The relaxed volume is 7.5% smaller. In the measured cell, the relaxed fractional coordinates put every atom within 0.13 Å of its measured place."], "notes_on_the_results": {"notes": ["Relaxed PbCu₂O₂: space group C2/c, 10 atoms in the primitive cell, 13.95 Å³ per atom, 8.72 g/cm³", "Neighbours: Pb has 4 O (2 at 2.27 and 2 at 2.44 Å) [PbO₄, all to one side, with angles of 78, 82, 87 and 153°]. Cu1 has 2 O at 1.81 Å (180° apart) and 2 Cu at 2.83 Å. Cu2 has 2 O at 1.81 Å (180° apart) and 6 Cu (2 at 2.83, 2 at 2.90 and 2 at 2.97 Å). O has 2 Cu at 1.81 Å (103° apart) and 2 Pb at 2.27 and 2.44 Å. The shortest Pb–Cu distance is 3.26 Å and Pb–Pb 3.50 Å.", "Formation energy: −0.832 eV per atom, from fcc Pb (space group Fm-3m), fcc Cu (space group Fm-3m) and O₂ molecules.", "Magnetism: no moments survive from a start with parallel spins.", "Band gap (LDA): 0.44 eV, indirect, from a point near k = (0.26, 0, −0.43) to the zone-boundary point k = (0, 1, 0). The least direct gap is 0.76 eV, at the zone-boundary point k = (0, 1, 0). Spin–orbit coupling, which is left out, may narrow or close this gap. In our tests on 186 insulators with lead, pooled over methods from PBE and r²SCAN to hybrids and G₀W₀, it took 0.3 eV off the gap in the median, and up to 1.4. Here k is in the reciprocal axes of the conventional cell."]}, "run_times": {"this_calculation": ["LDA single point, 3 runs (10 atoms): from 9 s (4×4×4 k-mesh, spin-polarised) to 18 s (384 k-points) on 4 vCPUs (Intel Xeon), summing to 38 s.", "LDA relaxation (10 atoms, 5×5×5 k-mesh, 6 steps): 15 s on 4 vCPUs (Intel Xeon).", "LDA single point with band energies (10 atoms, 168 k-points, bands at 259 k-points): 11 s on 16 vCPUs (AMD EPYC).", "LDA single point with band energies, 2 runs (10 atoms, 168 k-points): 9 s (bands at 15 k-points) and 10 s (bands at 34 k-points) on 4 vCPUs (Intel Xeon).", "Together these used 7.7 vCPU-minutes."]}}